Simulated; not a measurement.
{"formula": "Gd2MoO3(SeO3)3", "space_group": "P-1", "property": "altermagnetism and spin splitting", "method": {"name": "r²SCAN", "program": "dft", "known_error": "Its classing of a given order agreed with a second analysis for all 137 antiferromagnets in our tests, so it is as sure as the calculated order and structure."}, "notes": ["These values belong to the calculated collinear order, which may well not be the real one, and another order would have others.", "The remaining notes are on the crystal's structure and ground state.", "In a wide-gap oxide of Ti, V, Nb, Ta, Mo or W, the gap in r²SCAN is typically 0 to 15% below the measured edge of absorption, by our tests.", "r²SCAN can choose the wrong magnetic order, or give one to a crystal that really has none."], "caution": "The crystal's structure or ground state is in some doubt; see the notes after the results.", "values": {"is_altermagnet": false, "largest_spin_moment_within_a_sphere_μB": 6.88}, "structure": {"cell": {"a": 6.574, "b": 7.137, "c": 10.891, "alpha": 85.13, "beta": 73.03, "gamma": 86.4}, "sites": [["Gd", "2i", 0.2043, 0.1802, 0.1668], ["Gd", "2i", 0.2684, 0.3601, 0.4897], ["Mo", "2i", 0.2787, 0.1093, 0.7927], ["Se", "2i", 0.2016, 0.6602, 0.2168], ["Se", "2i", 0.2116, 0.8601, 0.5078], ["Se", "2i", 0.3398, 0.6411, 0.8592], ["O", "2i", 0.0393, 0.1901, 0.3933], ["O", "2i", 0.0573, 0.8694, 0.1972], ["O", "2i", 0.0835, 0.601, 0.3803], ["O", "2i", 0.1005, 0.4997, 0.15], ["O", "2i", 0.1788, 0.8315, 0.8208], ["O", "2i", 0.2139, 0.1682, 0.9517], ["O", "2i", 0.2808, 0.0364, 0.5842], ["O", "2i", 0.307, 0.3254, 0.7008], ["O", "2i", 0.3557, 0.6638, 0.5416], ["O", "2i", 0.4306, 0.3457, 0.2677], ["O", "2i", 0.4444, 0.7326, 0.9629], ["O", "2i", 0.455, 0.9735, 0.2345]], "relaxed_in": "r²SCAN", "starting_structure": "a measured one from the Crystallography Open Database"}, "ground_state": {"method": "r²SCAN", "program": "dft", "energy_above_hull_meV_per_atom": 0, "magnetic_order": "antiferromagnetic", "kind_of_order_is_decided_in_this_method": false}, "notes_on_the_results": {"notes": ["In the calculated order, spins are opposed in all of the Gd2–Gd2 pairs at 3.81 Å and in all at 3.90 Å. An element's sites are numbered as they come in the structure. The real crystal's pattern can be another.", "It isn't an altermagnet, since an inversion takes one spin's atoms to the other's, which makes the two spins' bands the same at every k-point. None of the orders that were searched is one.", "The remaining notes are on the crystal's structure and ground state.", "The magnetic order is undecided, since the lowest states are too close to rank with confidence."]}}